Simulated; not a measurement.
{"formula": "Gd7Pd3", "space_group": "P6_3mc", "property": "electric field gradients and quadrupole couplings", "method": {"name": "r²SCAN", "program": "our DFT code", "known_error": "In our tests on 74 crystals, none a known magnet or with a U, 83 quadrupole couplings lay typically 10% from the measured ones, but small ones can be far off, and in four salts with nearly degenerate d orbitals Fe's Mössbauer splittings were mostly 1.6 to 3 times too large."}, "notes": ["The gradients are for atoms at rest. Vzz is the tensor's principal value of largest size. A coupling is the size of eQVzz/h, for the isotope's tabulated quadrupole moment Q (Stone, IAEA, INDC(NDS)-0833, 2021). A site's number counts its element's sites in the structure's order.", "Spin–orbit coupling is left out, which can move the gradients at and beside Gd. In our tests it moved some heavy elements' by next to nothing, and Bi's in Bi₂Se₃ by over half.", "The gradient at Pd is what is left of large parts that cancel. In our repeats of gradients over 0.3 × 10²¹ V/m² that passed our other checks, our DFT code's and VASP's sizes differed by over a quarter at 3 of 36 sites of Pd and 12 of 55 of Pt.", "The gradient at Gd1, Gd2 and Gd3 is less sure than the known error says: in our tests on three metals, Gd's was 0.4 to 1.6 times the measured one.", "The gradients are those of the magnetic state, whose order, uneven filling of the orbitals or slight distortion can give a site a gradient or an asymmetry that the structure's symmetry forbids. Where it makes a site's atoms differ, the largest is given. An NQR line leaves out the hyperfine field of that order, which would split it.", "The remaining notes are on the crystal's structure and ground state.", "r²SCAN can choose the wrong magnetic order in a metal."], "caution": "Some of these results are doubtful; see the notes after them.", "values": {"sites": {"Gd1": {"Vzz_1e21_V_per_m2": -0.09, "asymmetry": 0.0, "Vzz_axis": "along c", "isotope": "155Gd", "quadrupole_coupling_size_MHz": 2.77, "highest_NQR_line_MHz": 1.39}, "Gd2": {"Vzz_1e21_V_per_m2": 10.8, "asymmetry": 0.89, "Vzz_axis": "at 88° to its shortest bond (to Pd)", "isotope": "155Gd", "quadrupole_coupling_size_MHz": 331, "highest_NQR_line_MHz": 186}, "Gd3": {"Vzz_1e21_V_per_m2": 5.9, "asymmetry": 0.6, "Vzz_axis": "at 90° to its shortest bond (to Pd)", "isotope": "155Gd", "quadrupole_coupling_size_MHz": 181, "highest_NQR_line_MHz": 95.9}, "Pd": {"Vzz_1e21_V_per_m2": 11.5, "asymmetry": 0.01, "isotope": "105Pd", "quadrupole_coupling_size_MHz": 184, "highest_NQR_line_MHz": 55.1}}}, "structure": {"cell": {"a": 10.028, "c": 6.357}, "sites": [["Gd", "2b", "1/3", "2/3", 0], ["Gd", "6c", 0.1283, 0.8717, 0.1899], ["Gd", "6c", 0.4602, 0.5398, 0.5024], ["Pd", "6c", 0.1885, 0.8115, 0.7605]], "relaxed_in": "r²SCAN", "starting_structure": "a measured one from the Crystallography Open Database"}, "ground_state": {"method": "r²SCAN", "program": "our DFT code", "energy_above_hull_meV_per_atom": 0, "magnetic_order": "ferromagnetic"}, "notes_on_the_results": {"notes": ["At Pd, a coarser mesh of k-points may change the gradient by up to a quarter, or by 0.04 × 10²¹ V/m² where it is small.", "Where the asymmetry is near 1, Vzz's sign and axis say little."]}, "run_times": {"this_property": ["Our DFT code, r²SCAN single point with electric field gradients, 2 runs (20 atoms, spin-polarised): 3.1 min (200 k-points) and 7.6 min (490 k-points) on 16 vCPUs (AMD EPYC)."]}}